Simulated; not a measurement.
{"formula": "C2H11N9O8", "space_group": "Cc", "property": "orbital make-up of the electronic states", "method": {"name": "r²SCAN+rVV10, with Löwdin's projections of the states", "program": "our DFT code", "known_error": "In our tests on 61 crystals, our DFT code and VASP agreed within 0.05 eV on a centre and 1 point on a share nine times in ten, but another choice of orbitals often changes a share by 10 to 60% of itself, and typically moves a centre by 0.1 eV, or by 0.3 for an early metal's d and 0.7 for a metal's p."}, "notes": ["Our DFT code projects the states on free atoms' orbitals, made orthogonal by Löwdin's method, and our own script averages over energy, so counts and shares are approximate.", "A shell's centre is the mean energy of the middle 80% of its filled states, over all its element's atoms, and its marks are the means around their 10% and 90% points. Its count includes its share of the bonds, so a formally empty shell has one too.", "Energies are from the valence-band top, and states are counted down to −12 eV. A shell may have gaps between its marks, so its centre is a mean and needn't be a level. Weight in a distant band can pull a mark far out, and the centre too.", "The shares of the highest filled and the lowest empty state are means over any states that are degenerate with them. Those within 0.3 eV can differ, since a flatter band nearby can outweigh that state.", "The rest of the states lies in shells that aren't named, such as most elements' outer s, or in no orbital, as between the atoms.", "The remaining notes are on the crystal's structure and ground state.", "In a crystal of molecules, the gap in r²SCAN+rVV10 was typically 35 to 45% narrower than by G₀W₀ in our tests."], "caution": "Some of these results are doubtful; see the notes after them.", "structure": {"cell": {"a": 12.892, "b": 6.548, "c": 13.777, "beta": 116.66}, "sites": [["C", "4a", 0, 0.0956, 0], ["C", "4a", 0.2308, 0.2102, 0.5605], ["H", "4a", 0.0086, 0.0034, 0.1456], ["H", "4a", 0.0181, 0.2021, 0.871], ["H", "4a", 0.0857, 0.3558, 0.5394], ["H", "4a", 0.1331, 0.2609, 0.9974], ["H", "4a", 0.0996, 0.3169, 0.4193], ["H", "4a", 0.126, 0.1468, 0.1526], ["H", "4a", 0.2296, 0.2597, 0.7061], ["H", "4a", 0.3529, 0.1329, 0.7116], ["H", "4a", 0.358, 0.4275, 0.9757], ["H", "4a", 0.3807, 0.0609, 0.5686], ["H", "4a", 0.3538, 0.4573, 0.3593], ["O", "4a", 0.0053, 0.4631, 0.2762], ["O", "4a", 0.0164, 0.4506, 0.6291], ["O", "4a", 0.155, 0.3691, 0.7871], ["O", "4a", 0.1677, 0.1232, 0.344], ["O", "4a", 0.2708, 0.3131, 0.2163], ["O", "4a", 0.2938, 0.3183, 0.0695], ["O", "4a", 0.3348, 0.0267, 0.895], ["O", "4a", 0.4355, 0.4063, 0.2242], ["N", "4a", 0.0504, 0.0733, 0.1072], ["N", "4a", 0.0516, 0.2053, 0.953], ["N", "4a", 0.0601, 0.4523, 0.7316], ["N", "4a", 0.1302, 0.2968, 0.5006], ["N", "4a", 0.2638, 0.0705, 0.4116], ["N", "4a", 0.2748, 0.2017, 0.6673], ["N", "4a", 0.2998, 0.1246, 0.5186], ["N", "4a", 0.3334, 0.3452, 0.1701], ["N", "4a", 0.398, 0.4929, 0.4392]], "relaxed_in": "r²SCAN+rVV10", "starting_structure": "a measured one from the Crystallography Open Database"}, "values": {"filled_shells": {"C 2p": {"electrons_per_atom": 1.7, "centre_eV": -6.17, "lower_mark_eV": -8.9, "upper_mark_eV": -4.4}, "H 1s": {"electrons_per_atom": 0.5, "centre_eV": -7.58, "lower_mark_eV": -10.4, "upper_mark_eV": -5.5}, "O 2p": {"electrons_per_atom": 4.5, "centre_eV": -3.1, "lower_mark_eV": -8.3, "upper_mark_eV": -0.6}, "N 2p": {"electrons_per_atom": 3.2, "centre_eV": -5.61, "lower_mark_eV": -9.3, "upper_mark_eV": -0.4}}, "shares_within_0.3_eV_of_the_valence_band_top_percent": {"O 2p": 57, "N 2p": 42, "the rest": 1}, "shares_within_0.3_eV_of_the_conduction_band_bottom_percent": {"O 2p": 46, "N 2p": 46, "C 2p": 5, "the rest": 3}, "shares_of_the_highest_filled_state_percent": {"O 2p": 82, "N 2p": 18}, "shares_of_the_lowest_empty_state_percent": {"O 2p": 46, "N 2p": 45, "C 2p": 5, "the rest": 3}}, "ground_state": {"method": "r²SCAN+rVV10", "program": "our DFT code", "energy_above_hull_meV_per_atom": 390, "magnetic_order": "none"}, "notes_on_the_results": {"notes": ["What a shell has below the lowest energy that is counted, as in the 2s bands of N, O and F, is left out, so its count can be short. That limit may run through a band here, so the marks and centres of H 1s may depend on it."]}, "run_times": {"this_property": ["Our DFT code, r²SCAN+rVV10 single point with density of states (60 atoms, 5×5×5 k-mesh, 10×10×10 k-mesh for the density of states): 4.6 min on 16 vCPUs (AMD EPYC)."]}}